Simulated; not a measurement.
{"formula": "HgCdTe2", "space_group": "R3m", "property": "Seebeck coefficient against doping and temperature", "of": {"carriers": "electrons"}, "method": {"name": "Boltzmann equation at a constant relaxation time, on r²SCAN's bands with spin–orbit coupling and without rVV10", "program": "The DFT code and BoltzTraP2 26.3.1", "known_error": "In our tests on six undoped semimetals at 300 K, it had the wrong sign in four, and missed the measured coefficients by 9 to 177 μV/K. In later tests with the DFT code on ScAs and WSi₂, whose bands overlap by over 1 eV, it had the right signs, and missed their small coefficients by up to 7 μV/K. In our tests on 18 doped crystals with gaps under 1 eV in r²SCAN, it missed 76 measured coefficients by 24 μV/K in the median, and nine in ten by under 100."}, "notes": ["BoltzTraP2 interpolated the bands from 122 k-points that symmetry leaves distinct, and misses further points near the edges by about 4 meV.", "The undoped values hang on the gap, and the coefficient above all on the assumption that electrons and holes have the same relaxation time.", "Each mass is that of one parabolic band with as many electrons and the same conductivity or Seebeck coefficient. Those are of the electrons alone, and count the undoped crystal's own among them.", "The values without an axis are for grains of all orientations side by side.", "While one sign of carrier conducts, the coefficient depends on how the relaxation time changes with energy, and not on its length. The second set of values has scattering in proportion to the density of states, which in doped crystals missed measurements by more, nearly always falling short, and sometimes had the wrong sign.", "Doping only moves the Fermi level in the static crystal's bands, which is crude at 10²¹ per cm³. Phonon drag and polarons are left out, and whether the crystal can be so doped or so heated isn't calculated.", "The remaining notes are on the crystal's structure and ground state.", "With spin–orbit coupling a gap in r²SCAN+rVV10 is usually too narrow, so it needn't be nearer the real one than the gap without."], "caution": "Some of these results are doubtful; see the notes after them.", "values": {"net_doping_per_cm3": [1e+18, 1e+19, 1e+20, 1e+21], "seebeck_coefficient_microvolt_per_K": {"300 K": [-72, -41, null, null], "600 K": [-80, -79, null, null], "900 K": [-71, -97, null, null]}, "seebeck_coefficient_with_scattering_by_density_of_states_microvolt_per_K": {"300 K": [1, -1, null, null], "600 K": [-12, 0, null, null], "900 K": [-18, -5, null, null]}, "seebeck_coefficient_by_axis_microvolt_per_K": {"a": {"300 K": [-73, -41, null, null], "600 K": [-82, -79, null, null], "900 K": [-74, -99, null, null]}, "c": {"300 K": [-72, -40, null, null], "600 K": [-75, -76, null, null], "900 K": [-61, -90, null, null]}}, "conductivity_over_relaxation_time_1e18_per_ohm_m_s": {"300 K": [0.68, 3.0, null, null], "600 K": [1.1, 2.9, null, null], "900 K": [2.0, 3.0, null, null]}, "conductivity_over_relaxation_time_by_axis_1e18_per_ohm_m_s": {"a": {"300 K": [0.73, 3.3, null, null], "600 K": [1.2, 3.2, null, null], "900 K": [2.2, 3.3, null, null]}, "c": {"300 K": [0.56, 2.5, null, null], "600 K": [0.95, 2.4, null, null], "900 K": [1.7, 2.5, null, null]}}, "undoped_seebeck_coefficient_microvolt_per_K": {"300 K": -69, "600 K": -67, "900 K": -64}, "undoped_seebeck_coefficient_with_scattering_by_density_of_states_microvolt_per_K": {"300 K": -29, "600 K": -18, "900 K": -20}, "undoped_seebeck_coefficient_by_axis_microvolt_per_K": {"a": {"300 K": -71, "600 K": -70, "900 K": -68}, "c": {"300 K": -63, "600 K": -61, "900 K": -53}}, "undoped_conductivity_over_relaxation_time_1e18_per_ohm_m_s": {"300 K": 0.39, "600 K": 1.0, "900 K": 1.9}, "undoped_conductivity_over_relaxation_time_by_axis_1e18_per_ohm_m_s": {"a": {"300 K": 0.41, "600 K": 1.1, "900 K": 2.1}, "c": {"300 K": 0.33, "600 K": 0.86, "900 K": 1.6}}, "undoped_carriers_of_each_sign_per_cm3": {"300 K": 4.4e+17, "600 K": 2.1e+18, "900 K": 5.4e+18}, "fermi_level_above_the_conduction_band_bottom_eV": {"300 K": [0.13, 0.33, null, null], "600 K": [0.17, 0.32, null, null], "900 K": [0.21, 0.3, null, null]}, "conductivity_mass_in_electron_masses": {"300 K": [0.045, 0.093, null, null], "600 K": [0.066, 0.098, null, null], "900 K": [0.092, 0.11, null, null]}, "seebeck_mass_in_electron_masses": {"300 K": [0.027, 0.063, null, null], "600 K": [0.042, 0.065, null, null], "900 K": [0.059, 0.071, null, null]}, "highest_power_factor_over_relaxation_time_1e10_W_per_m_K2_s": {"300 K": 0.5, "600 K": 1.9, "900 K": 3.9}, "doping_at_that_power_factor_per_cm3": {"300 K": 1e+19, "600 K": 2e+19, "900 K": 4e+19}, "seebeck_coefficient_at_that_power_factor_microvolt_per_K": {"300 K": -40, "600 K": -65, "900 K": -77}, "gap_of_these_bands_eV": 0.0}, "structure": {"cell": {"a": 4.615, "c": 22.558}, "sites": [["Hg", "3a", 0, 0, 0], ["Cd", "3a", 0, 0, 0.4997], ["Te", "3a", 0, 0, 0.1255], ["Te", "3a", 0, 0, 0.6249]], "relaxed_in": "r²SCAN+rVV10", "starting_structure": "a calculated one from the Materials Project"}, "ground_state": {"method": "r²SCAN+rVV10", "program": "dft", "energy_above_hull_meV_per_atom": 4, "magnetic_order": "none"}, "notes_on_the_results": {"notes": ["The undoped crystal's own electrons and holes change the coefficient by 10 μV/K or more up to 10¹⁸ per cm³ at 600 K and up to 10¹⁹ at 900 K, and the second set's often at heavier doping and lower temperature too. Those values hang on the gap, and on giving electrons and holes the same relaxation time. r²SCAN can close a real gap. HSE06 gives these bands a gap of 0.32 eV.", "The bands have next to no gap or overlap, against a gap of 0.20 eV without spin–orbit coupling. A narrow gap or an overlap can change much with the method, and these results with it.", "Within 0.3 eV of their bottom, the conduction bands have minima at Γ (one valley).", "A null Seebeck coefficient at one doping is where the Fermi level would lie over 0.5 eV beyond the gap, which wasn't calculated.", "The highest power factor is sought among the dopings of 10¹⁷ to 10²¹ per cm³ that give the coefficient the carriers' own sign, and leave the Fermi level within 0.5 eV of the gap. At 900 K it is still rising at one of those limits. At 300, 600 and 900 K its coefficient is under 100 μV/K in size, so the carriers' own conduction of heat would leave a poor thermoelectric.", "The remaining notes are on the crystal's structure and ground state.", "In r²SCAN+rVV10, a gap as narrow as this crystal's is often half the real one, or less."]}, "run_times": {"this_property": ["r²SCAN single point, 2 runs (4 atoms): 6 s (64 k-points) and 8 s (256 k-points) on 4 vCPUs (AMD EPYC).", "r²SCAN single point with band energies, 3 runs (4 atoms, 196 k-points): from 6 s (bands at 3 k-points) to 15 s (bands at 98 k-points) on 4 vCPUs (AMD EPYC), summing to 28 s.", "r²SCAN+SOC single point with band energies, 2 runs (4 atoms, 196 k-points): 20 s (bands at 8 k-points) and 26 s (bands at 35 k-points) on 4 vCPUs (AMD EPYC).", "r²SCAN+SOC single point with band energies, 2 runs (4 atoms, 196 k-points): 9 s (bands at 41 k-points) and 11 s (bands at 62 k-points) on 16 vCPUs (AMD EPYC).", "BoltzTraP2, band interpolation and Boltzmann transport (4 atoms, 10 bands, 122 irreducible k-points): 11 s on 4 vCPUs (AMD EPYC).", "BoltzTraP2, band interpolation and search for valleys (4 atoms, 10 bands, 122 irreducible k-points): 10 s on 4 vCPUs (AMD EPYC).", "Together these used 13 vCPU-minutes."]}}